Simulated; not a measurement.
{"formula": "LaNi2Sb2", "space_group": "P4/nmm", "property": "electric field gradients and quadrupole couplings", "method": {"name": "r²SCAN", "program": "our DFT code", "known_error": "In our tests on 74 crystals, 83 quadrupole couplings of various elements lay typically 10% from the measured ones, and within 25% four times in five, though small ones can be far off."}, "notes": ["The gradients are for atoms at rest. Vzz is the tensor's principal value of largest size. A coupling is the size of eQVzz/h, for the isotope's tabulated quadrupole moment Q (Stone, IAEA, INDC(NDS)-0833, 2021). A site's number counts its element's sites in the structure's order.", "Spin–orbit coupling is left out, which can move the gradients at and beside Sb. In our tests it moved some heavy elements' by next to nothing, and Bi's in Bi₂Se₃ by over half."], "caution": "Some of these results are doubtful; see the notes after them.", "structure": {"origin_choice": 2, "cell": {"a": 4.499, "c": 10}, "sites": [["La", "2c", 0.25, 0.25, 0.2381], ["Ni", "2a", 0.75, 0.25, 0], ["Ni", "2c", 0.25, 0.25, 0.6207], ["Sb", "2b", 0.75, 0.25, 0.5], ["Sb", "2c", 0.25, 0.25, 0.8744]], "relaxed_in": "r²SCAN", "starting_structure": "a calculated one from the Open Quantum Materials Database"}, "values": {"sites": {"La": {"Vzz_1e21_V_per_m2": 1.61, "asymmetry": 0.0, "isotope": "139La", "quadrupole_coupling_size_MHz": 8.03, "highest_NQR_line_MHz": 1.72}, "Ni1": {"Vzz_1e21_V_per_m2": -0.36, "asymmetry": 0.0, "isotope": "61Ni", "quadrupole_coupling_size_MHz": 1.39, "highest_NQR_line_MHz": 0.695}, "Ni2": {"Vzz_1e21_V_per_m2": -0.71, "asymmetry": 0.0, "isotope": "61Ni", "quadrupole_coupling_size_MHz": 2.78, "highest_NQR_line_MHz": 1.39}, "Sb1": {"Vzz_1e21_V_per_m2": -19.4, "asymmetry": 0.0, "Vzz_axis": "along c", "isotope": "121Sb", "quadrupole_coupling_size_MHz": 255, "highest_NQR_line_MHz": 76.5}, "Sb2": {"Vzz_1e21_V_per_m2": 1.3, "asymmetry": 0.0, "Vzz_axis": "along c (towards a neighbouring Ni)", "isotope": "121Sb", "quadrupole_coupling_size_MHz": 17.1, "highest_NQR_line_MHz": 5.14}}}, "ground_state": {"method": "r²SCAN", "program": "our DFT code", "energy_above_hull_meV_per_atom": 0, "magnetic_order": "none"}, "notes_on_the_results": {"notes": ["By Löwdin's projections, Sb1's p orbital along the axis of Vzz holds 1.32 electrons, and the two across it 1.10 each on average; Sb2's p orbital along the axis of Vzz holds 1.25 electrons, and the two across it 1.26 each on average. These counts move charge from anions to cations, so they compare only between sites with like neighbours, and to about 0.03 electron. In our tests such counts followed large changes of a gradient, but not always those of about 10%.", "The gradient at Ni1 and Ni2 is less sure than the known error says. In our repeats of gradients over 0.3 × 10²¹ V/m² that passed our other checks, our DFT code's and VASP's sizes differed by over a quarter at 17 of 48 sites of Ni and 12 of 44 of Ir, against 4% of all others.", "At La, Ni1 and Ni2, a coarser mesh of k-points may change the gradient by up to a quarter, or by 0.04 × 10²¹ V/m² where it is small.", "The remaining notes are on the crystal's structure and ground state.", "Learned potentials relaxed some other structures of this formula and put them higher, and DFT didn't calculate them, so one may still be lower."]}, "run_times": {"this_property": ["Our DFT code, r²SCAN single point with electric field gradients, 2 runs (10 atoms): 15 s (968 k-points) and 23 s (1,960 k-points) on 16 vCPUs (AMD EPYC).", "Our DFT code, r²SCAN single point (10 atoms, 432 k-points): 34 s on 4 vCPUs (AMD EPYC).", "Together these used 12 vCPU-minutes."]}}